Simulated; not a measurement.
{"formula": "Pb3(PO4)2", "space_group": "C2/c", "property": "effective masses", "method": {"name": "r²SCAN without spin–orbit coupling or phonons, as the bare bands' conductivity masses, averaged over each edge's carriers at 300 K", "program": "The DFT code and BoltzTraP2 26.3.1", "known_error": "Without spin–orbit coupling, masses in compounds of Tl, Pb, Bi, Po or At can be far off, and in our tests on two lead chalcogenides were about four times the measured ones or more."}, "notes": ["A carrier's mass is the harmonic mean over directions.", "The distance to the next band is the least at one k-point, among the states within 0.1 eV of the edge.", "Spin–orbit coupling on its heavy atoms can change the masses markedly.", "Coordinates of k are in the reciprocal axes of the conventional cell.", "The remaining notes are on the crystal's structure and ground state.", "The gap in r²SCAN is typically 20 to 30% too narrow, by our tests.", "With spin–orbit coupling a gap in r²SCAN is usually too narrow, so it needn't be nearer the real one than the gap without."], "structure": {"cell": {"a": 11.008, "b": 8.802, "c": 8.897, "beta": 113.11}, "sites": [["Pb", "4e", 0, 0.0869, 0.25], ["Pb", "8f", 0.1474, 0.4538, 0.9389], ["P", "8f", 0.2133, 0.2017, 0.6994], ["O", "8f", 0.134, 0.3022, 0.2374], ["O", "8f", 0.1589, 0.0817, 0.5612], ["O", "8f", 0.1579, 0.3609, 0.6429], ["O", "8f", 0.1734, 0.157, 0.8429]], "relaxed_in": "r²SCAN", "starting_structure": "a measured one from the Crystallography Open Database"}, "values": {"electron_mass_mₑ": 0.72, "electron_masses_by_direction_mₑ": {"at 3° from the normal to the bc plane": 0.59, "along b": 0.62, "at 3° from c": 1.2}, "electron_density_of_states_mass_mₑ": 0.76, "effective_density_of_conduction_states_at_300_K_per_cm3": 1.6e+19, "conduction_bottom_at": "zone-boundary point k = (1, 0, 0)", "distance_to_the_next_conduction_band_eV": 0.4, "hole_mass_mₑ": 1.7, "hole_masses_by_direction_mₑ": {"along b": 1.1, "at 13° from [101]": 1.3, "along [10−1]": 7.7}, "hole_density_of_states_mass_mₑ": 2.5, "effective_density_of_valence_states_at_300_K_per_cm3": 1e+20, "valence_top_at": "zone-boundary point k = (1, 0, 0)", "distance_to_the_next_valence_band_eV": 0.14}, "ground_state": {"method": "r²SCAN", "program": "dft", "energy_above_hull_meV_per_atom": 0, "magnetic_order": "none"}, "run_times": {"this_property": ["r²SCAN single point with band energies, 5 runs (26 atoms, 30 k-points): from 15 s (bands at 44 k-points) to 56 s (bands at 320 k-points) on 16 vCPUs (AMD EPYC), summing to 3.1 min.", "BoltzTraP2, band interpolation and Boltzmann transport (26 atoms, 6 bands, 541 irreducible k-points): 5 s on 4 vCPUs (AMD EPYC).", "Together these used 50 vCPU-minutes."]}}